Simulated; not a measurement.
{"formula": "MgCu3Al9", "space_group": "C2/m", "property": "plasma frequency and Fermi velocity", "method": {"name": "r²SCAN", "program": "The DFT code and BoltzTraP2 26.3.1", "known_error": "In our tests on 28 metals, its plasma frequencies missed the measured ones by 13% in the median and were mostly too high, most of all in the magnets Fe and FeSn, at 1.7 and 2.6 times the measured."}, "notes": ["BoltzTraP2 interpolated the bands from 6280 irreducible k-points. The sums over the Fermi surface are at 300 K, without spin–orbit coupling. The plasma frequency is Drude's, unscreened. All electrons are taken to have one mean free path λ, which isn't calculated. Correlations that make electrons heavier are left out."], "structure": {"cell": {"a": 4.95, "b": 12.744, "c": 6.765, "beta": 110.29}, "sites": [["Mg", "2a", 0, 0, 0], ["Cu", "2d", 0, 0.5, 0.5], ["Cu", "4e", 0.25, 0.25, 0], ["Al", "2c", 0, 0, 0.5], ["Al", "8j", 0.0992, 0.3908, 0.211], ["Al", "8j", 0.1674, 0.1787, 0.3439]], "relaxed_in": "r²SCAN", "starting_structure": "a calculated one from the Alexandria database"}, "values": {"plasma_frequency_eV": 5.66, "rms_fermi_velocity_1e5_m_per_s": 7.55, "resistivity_times_mean_free_path_1e-16_ohm_m2": 12.5, "lowest_plasma_frequency_eV": 4.96, "highest_plasma_frequency_eV": 6.09, "resistivity_times_mean_free_path_along_best_axis_1e-16_ohm_m2": 11.2, "resistivity_times_mean_free_path_along_worst_axis_1e-16_ohm_m2": 15.1}, "ground_state": {"method": "r²SCAN", "program": "dft", "energy_above_hull_meV_per_atom": 84, "magnetic_order": "none"}, "notes_on_the_results": {"notes": ["The plasma frequency is 6.09 eV along b, 5.87 at 3° from the normal to the ab plane and 4.96 at 3° from a, with a root mean square of 5.66. On their own k-mesh, these sums have 0.33 states per eV and atom at the Fermi level.", "The resistivity times λ is 11.2 × 10⁻¹⁶ Ω m² along b, 11.9 at 6° from the normal to the ab plane and 15.1 at 6° from a, with a harmonic mean of 12.5."]}, "run_times": {"this_property": ["r²SCAN single point with band energies, 14 runs (13 atoms, 240 k-points): from 10 s (bands at 320 k-points) to 36 s (bands at 1,256 k-points) on 16 vCPUs (AMD EPYC), summing to 4.8 min.", "BoltzTraP2, band interpolation and Boltzmann transport, 4 runs (13 atoms): from 8 s (8 bands, 125 irreducible k-points) to 51 s (9 bands, 2,367 irreducible k-points) on 4 vCPUs (AMD EPYC), summing to 83 s.", "BoltzTraP2, band interpolation and Boltzmann transport (13 atoms, 9 bands, 6,280 irreducible k-points): 2.0 min on 32 vCPUs (AMD EPYC).", "Together these used 2.5 vCPU-hours."]}}